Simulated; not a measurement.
{"formula": "CaMnSe2", "space_group": "R-3m", "property": "magnetocrystalline anisotropy and orbital moments", "method": {"name": "r²SCAN with spin–orbit coupling, in the projected form, by second variation", "program": "dft", "known_error": "On insulators with first-row d³ or high-spin d⁵ ions in our tests, it missed the measured anisotropy by up to 0.35 meV per magnetic atom. On eight of those in the DFT code, second variation missed by up to 0.13 meV, which was half of that crystal's measured value, and gave the wrong sign for one with a tiny anisotropy. r²SCAN has no unique form for spins that can tilt. On 60 random magnets with small cells, in the DFT code but with older PAW data and coarser k-meshes, the spin–orbit part in its multicollinear form, which we trust less, differed from the projected form's by a median of 21%, and had the other sign for 6. In the projected form, second variation came within 10% of self-consistent runs for 56 of the 58 of those that had both."}, "notes": ["These values belong to the calculated collinear order, which may well not be the real one, and another order would have others.", "The anisotropy is for 0 K, and includes the dipolar energy. We haven't tested the orbital moments against measurements.", "The remaining notes are on the crystal's structure and ground state.", "r²SCAN can choose the wrong magnetic order, or give one to a crystal that really has none."], "caution": "The crystal's structure or ground state is in some doubt; see the notes after the results.", "values": {"anisotropy_constant_MJ_per_m3": 0.014, "anisotropy_energy_meV_per_magnetic_atom": 0.0079, "easy_axis": "[0.50 1 0.15]", "hard_axis": "a", "direction_is_clear_of_the_known_error": false, "orbital_moments_μB": {"spins along [0.50 1 0.15]": {"Mn": 0.012}, "spins along [0.50 1 −0.22]": {"Mn": 0.012}}}, "structure": {"cell": {"a": 4.033, "c": 19.627}, "sites": [["Ca", "3a", 0, 0, 0], ["Mn", "3b", 0, 0, 0.5], ["Se", "6c", 0, 0, 0.2426]], "relaxed_in": "r²SCAN", "starting_structure": "a calculated one from the Materials Project"}, "ground_state": {"method": "r²SCAN", "program": "dft", "energy_above_hull_meV_per_atom": 59, "magnetic_order": "antiferromagnetic"}, "notes_on_the_results": {"notes": ["In the calculated order, spins are opposed in 2/3 of the Mn–Mn pairs at 4.03 Å. The real crystal's pattern can be another.", "Spin–orbit coupling is added to the collinear state by second variation. In r²SCAN the spin moments within atomic spheres are Mn ±4.49 μB. Without spin–orbit coupling, and on a rough k-mesh, the gap is about 2.0 eV.", "The easiest direction comes out as [0.50 1 0.15]. Spins along [0.50 1 −0.22] cost 0.0079 meV per magnetic atom more, and along a, the hardest, 0.0507. The barrier between the first two is K = 0.0138 MJ/m³, to within about 0.0003 from the k-points and their smearing. K is less than semilocal functionals usually miss by in an insulator, so which direction is easier isn't settled. The order has less symmetry than the crystal, and this is for the domain whose spins are reversed by the shortest step along [241] and kept by that along [2 −2 1].", "In meV per magnetic atom, the energy along [0.50 1 −0.22] less that along [0.50 1 0.15] is made of +0.0085 from spin–orbit coupling in second variation and −0.0006 from the dipolar fields between the atoms (without a sample's shape). Half the change in each element's spin–orbit energy is Ca +0.0000, Mn −0.0019, Se +0.0102. That splits what two elements cause together equally between them, and would add up to the first part if second order were exact.", "Orbital moments are means over a site's atoms, projected on orthogonalised (Löwdin) atomic orbitals, in second variation, and positive where parallel to the atom's spin.", "The dipolar part is summed over the spin density of the run without spin–orbit coupling. It leaves out each atom's field on itself, taking an atom to be all the points that lie nearest to it. With touching spheres as the atoms, it would be −0.0009 meV per magnetic atom, in place of −0.0006.", "In its projected form, r²SCAN sees the spin density only along the direction that is being tested, so a tilt of the spins away from that direction has no exchange field.", "The finest k-mesh has 240 points, with a smearing of 0.05 eV. The directions are compared by their free energies at that smearing. The PAW data and the cutoff, of 528 eV, are the defaults of the DFT code.", "The remaining notes are on the crystal's structure and ground state.", "Without a U, the gap in r²SCAN of a compound with moments on an open d shell can be several times too narrow."]}, "run_times": {"this_property": ["r²SCAN single point (16 atoms, 30 k-points, spin-polarised): 24 s on 4 vCPUs (Intel Xeon).", "NumPy and SciPy, dipolar sum over the spin density: 10 s on 4 vCPUs (Intel Xeon).", "r²SCAN single point with force-theorem magnetic anisotropy, continued from the converged state, 2 runs (16 atoms, 30 k-points, spin-polarised): 2.2 min and 7.3 min (240-point k-mesh for the non-self-consistent bands) on 4 vCPUs (Intel Xeon).", "Together these used 40 vCPU-minutes."]}}